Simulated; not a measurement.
{"formula": "NiPaIrO6", "space_group": "P4_2nm", "property": "magnetic ground state among collinear orders", "method": {"name": "r²SCAN+U (U = 2.4 eV on Ni)", "program": "The DFT code, and the DFT code for spin–orbit coupling, in r²SCAN's locally collinear form", "known_error": "On oxides and halides with a U in our tests, it told rightly whether a magnet has a net moment or is an antiferromagnet in 158 of 184, missed measured ordered moments by 0.3 μB on average, and gave an order to 10 of 11 that really have none."}, "notes": ["The moments are spins alone, and a site's is that within a sphere whose radius is about 0.4 of its atom's shortest bond. That holds only a third to three quarters of a 4d or 5d ion's spin.", "A label such as O1 counts that element's sites, in the structure's order.", "The values with spin–orbit coupling rest on a further run, with no atom moved and the spins started along c. All the others leave it out.", "Few compounds of Pa have been made, so a missing competing phase is likelier than usual.", "The magnetic orders were compared without spin–orbit coupling, which is strong on Ir, and can change which is lowest."], "caution": "Some of these results are doubtful; see the notes after them.", "values": {"magnetic_order": "antiferromagnetic", "kind_of_order_is_decided_in_this_method": true, "net_moment_μB_per_formula_unit": 0.0, "site_moments_μB": {"Ni": [1.67, -1.67], "Ir": [0.78, -0.78], "O1": [0.07, -0.07], "O2": [0.09, -0.09], "O3": [0.14, -0.14]}, "with_spin_orbit": {"sizes_of_spin_moments_μB": {"Ni": 1.68, "Ir": 0.71}}, "without_it_on_the_same_k_points": {"sizes_of_spin_moments_μB": {"Ni": 1.68, "Ir": 0.79}}, "list_of_orders": [{"order": "the ground state's order (spins opposed in none of the Ir–Ni pairs at 3.21 Å, half at 3.73 Å and all of the Ni–Ni pairs at 4.79 Å)", "energy_meV_per_magnetic_atom": -42}, {"order": "spins opposed in all of the Ir–Ni pairs at 3.21 Å, half at 3.73 Å and all of the Ni–Ni pairs at 4.79 Å", "energy_meV_per_magnetic_atom": -35}, {"order": "spins opposed in none of the Ir–Ni pairs at 3.21 Å, all at 3.73 Å and none of the Ni–Ni pairs at 4.79 Å", "energy_meV_per_magnetic_atom": -31}, {"order": "Ir opposed to Ni (spins opposed in all of the Ir–Ni pairs at 3.21 Å, all at 3.73 Å and none of the Ni–Ni pairs at 4.79 Å)", "energy_meV_per_magnetic_atom": -23}, {"order": "parallel spins", "energy_meV_per_magnetic_atom": 0}]}, "structure": {"cell": {"a": 4.785, "c": 9.561}, "sites": [["Ni", "2a", 0, 0, 0], ["Pa", "2a", 0, 0, 0.3338], ["Ir", "2a", 0, 0, 0.6635], ["O", "4c", 0.1825, 0.1825, 0.8262], ["O", "4c", 0.2, 0.2, 0.5093], ["O", "4c", 0.2167, 0.2167, 0.1614]], "relaxed_in": "r²SCAN+U (U = 2.4 eV on Ni)", "starting_structure": "a calculated one from the Alexandria database"}, "ground_state": {"method": "r²SCAN+U", "program": "The DFT code, and the DFT code for spin–orbit coupling, in r²SCAN's locally collinear form", "energy_above_hull_meV_per_atom": 97}, "notes_on_the_results": {"notes": ["By their coarse meshes of k-points, the list's energies can be several meV off.", "Spins are parallel out to 3.22 Å, and opposed in half of the Ir–Ni pairs at 3.73 Å and in all of the Ir–Ir pairs at 4.79 Å.", "This is the lowest state found from 16 collinear starts. The list's distances and energies, per Ni or Ir atom, are from rougher runs with fewer k-points, on the structure relaxed from parallel spins. With the two compared states relaxed and with the full k-points, this state lies 46 meV per Ni or Ir atom below parallel spins. The list leaves out further states, from −16.5 up.", "The crystal has moments on Ir, which has no U, and in our tests on such compounds the gap in r²SCAN+U was typically a third of HSE06's.", "That build's U acts on slightly different orbitals, and its runs started from the ground state's moments, but not from its filling of the orbitals. The two runs' gaps are 0.51 eV with the coupling and 0.60 eV without it. The gap with the coupling is given as it stands, so its difference from the ground state's own gap includes the change of PAW data.", "With spin–orbit coupling, Ir's spin density can point many ways within each atom, and r²SCAN has no unique form for that. The run with it takes the locally collinear form, which follows the spin's direction at each point. The gap and Ir's spin can depend strongly on that choice, and on the code. The projected form, which is the DFT code's default and takes only the spin along one axis, tends to give narrower gaps, and the multicollinear form wider ones. None is known to be the most accurate.", "The integral of the spin density's size, whatever its direction, is 3.56 μB per formula unit with the coupling and 3.70 without it."]}}